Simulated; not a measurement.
{"formula": "Mn3Fe3Ga2", "space_group": "Pmmm", "property": "relaxed structure and formation energy", "method": {"name": "r²SCAN", "program": "dft", "known_error": "On magnetic metals in our tests, it missed measured formation enthalpies by 0.08 eV per atom and volumes by 2% on average. Its competing phases and elements may have used one too. Put on one zero, their energies agreed within 0.13 meV per atom in nine of ten, but about one magnetic run in fifty ended in another state."}, "notes": ["A learned potential took the relaxation's first steps, and DFT finished it. No distortion of lower symmetry was looked for, except any that an order of spins or orbitals brings, so the crystal may be unstable against one.", "The hull is built from a list of measured and predicted phases of these elements, in the same method. Most of those were relaxed by a learned potential and then loosely by DFT, which in a few left the potential's cell as it was.", "In our tests the cohesive energies of 22 transition metals missed by 0.4 eV per atom on average, and a compound carries its elements' errors in proportion.", "The states at the Fermi level are averaged over about 0.1 eV.", "A label such as Mn1 counts that element's sites, in the structure's order.", "The formation energy is relative to antiferromagnetic δ-Mn (lower in r²SCAN than its usual form), ferromagnetic bcc Fe and α-Ga.", "Our list of phases has no other structure of this formula, so none was compared.", "r²SCAN puts the magnetic metals Cr, Fe and Co too low in energy beside many of their compounds, so one that has been made can seem unstable, most of all where that element is among its competing phases. In our tests, the formation energies of CoSb, Co₂P, Zr₂Co, HfCo₂, FeGe, FeSi and Cr₃Si lay about 0.1 to 0.2 eV per atom above measured ones, but those of Pt's alloys with Cr or Fe (CrPt₃, FePt, FePt₃ and Fe₃Pt) lay about as far below.", "r²SCAN can give a metal moments that are too large, or that the real one lacks, and can choose the wrong order.", "r²SCAN's large moments on Mn made several metals' volumes over 5% too large in our tests."], "caution": "Some of these results are doubtful; see the notes after them.", "values": {"formation_energy_eV_per_atom": -0.114, "energy_above_hull_meV_per_atom": 35, "cohesive_energy_eV_per_atom": 3.78, "band_gap_eV": 0.0, "states_at_fermi_level_per_eV_per_atom": 0.4, "unenhanced_sommerfeld_coefficient_mJ_per_K2_per_mol_of_atoms": 0.95, "density_g_per_cm3": 7.5, "volume_Å3_per_atom": 13.06, "magnetic_order": "antiferromagnetic", "kind_of_order_is_decided_in_this_method": true, "net_moment_μB_per_formula_unit": 0.0, "dimensions_of_bonding": 3, "is_polar": false, "nearest_neighbours_Å": {"Fe–Fe": 2.58, "Mn–Fe": 2.58, "Mn–Ga": 2.58}, "neighbours": {"Mn1": "4 Fe at 2.58 Å, 4 Ga at 2.68 Å and 4 Mn at 2.71 Å [cuboctahedron]", "Mn2": "4 Ga at 2.58 Å, 6 Fe (2 at 2.65, 2 at 2.66 and 2 at 2.69 Å) and 2 Mn at 2.71 Å [cuboctahedron]", "Fe1": "4 Fe at 2.58 Å, 4 Ga at 2.66 Å and 4 Mn at 2.66 Å [cuboctahedron]", "Fe2": "8 Mn (4 at 2.58 and 4 at 2.69 Å) and 4 Ga at 2.70 Å [cuboctahedron]", "Fe3": "4 Fe at 2.58 Å, 4 Mn at 2.65 Å and 4 Ga at 2.68 Å [cuboctahedron]", "Ga": "6 Mn (4 at 2.58 and 2 at 2.68 Å) and 6 Fe (2 at 2.66, 2 at 2.68 and 2 at 2.70 Å) [cuboctahedron]"}, "shortest_distances_of_other_pairs_Å": {"Ga–Ga": 3.62}, "lowest_mixture_of_other_formulas": [{"formula": "Fe3Ga", "space_group": "Pm-3m", "share_of_atoms": 0.5, "formation_energy_eV_per_atom": -0.126, "structure_is_from": "the Materials Project"}, {"formula": "Mn3Ga", "space_group": "I4/mmm", "share_of_atoms": 0.5, "formation_energy_eV_per_atom": -0.172, "structure_is_from": "the Materials Project"}], "energy_above_that_mixture_meV_per_atom": 35}, "structure": {"cell": {"a": 3.623, "b": 3.679, "c": 7.839}, "sites": [["Mn", "1a", 0, 0, 0], ["Mn", "2r", 0, 0.5, 0.2541], ["Fe", "1c", 0, 0, 0.5], ["Fe", "1f", 0.5, 0.5, 0], ["Fe", "1h", 0.5, 0.5, 0.5], ["Ga", "2s", 0.5, 0, 0.2519]], "relaxed_in": "r²SCAN", "before_relaxation": {"source": "a calculated one from the Alexandria database", "space_group": "Pmmm", "cell": {"a": 3.418, "b": 3.738, "c": 7.609}, "sites": [["Mn", "1a", 0, 0, 0], ["Mn", "2r", 0, 0.5, 0.2498], ["Fe", "1c", 0, 0, 0.5], ["Fe", "1f", 0.5, 0.5, 0], ["Fe", "1h", 0.5, 0.5, 0.5], ["Ga", "2s", 0.5, 0, 0.2506]]}}, "notes_on_the_results": {"notes": ["In its magnetic order, a distortion shifts atoms by up to 0.02 Å, which is averaged out in the structure that is given."]}, "run_times": {"relaxation_and_ground_state": ["The learned potential PET-OMat, first guess at the structure, which DFT may not use (8 atoms): 9 s on 4 vCPUs (AMD EPYC).", "r²SCAN single point, 19 runs (8 atoms, spin-polarised): from 6 s (100 k-points) to 33 s (880 k-points) on 4 vCPUs (AMD EPYC), summing to 6.0 min.", "r²SCAN single point, 27 runs (spin-polarised): from 11 s (16 atoms, 160 k-points, light settings) to 35 s (16 atoms, 440 k-points) on 16 vCPUs (AMD EPYC), summing to 7.6 min.", "r²SCAN relaxation (8 atoms, 384 k-points, spin-polarised, 7 steps): 32 s on 4 vCPUs (Intel Xeon 6975P-C).", "r²SCAN relaxation, 3 runs (16 atoms, spin-polarised): from 38 s (180 k-points, 7 steps) to 1.7 min (192 k-points, 8 steps) on 16 vCPUs (AMD EPYC), summing to 3.8 min.", "r²SCAN single point, 2 runs (8 atoms, 320 k-points, spin-polarised, light settings): 45 to 53 s each on 4 vCPUs (AMD EPYC).", "r²SCAN single point with band energies (16 atoms, 440 k-points, bands at 212 k-points, spin-polarised): 76 s on 16 vCPUs (AMD EPYC).", "Together these used 3.9 vCPU-hours."]}}